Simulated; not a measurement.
{"film": "amorphous InGaZnO₄ (cooled at 270 K/ps)", "defect": "one N in place of an O", "series": "N atoms in place of O in amorphous InGaZnO₄ (cooled at 270 K/ps), from site to site", "method": "Plane-wave PAW DFT in our DFT code, at the one k-point (¼, ¼, ¼) and at the film's own fixed lattice. r²SCAN found the structures, with the middle of a smooth cutoff at 330 eV in the searches and then at 540 eV. HSE06, DD-PBE0 and HISS are single points at those structures, at 510 eV. DD-PBE0 has 1/ε∞ = 0.279 of exact exchange, by the film's calculated ε∞, and HISS is a double range-separated hybrid. An even number of electrons was relaxed without spin, and then tested for a lower magnetic state in r²SCAN, but not in the hybrids. \"HSE06, relaxed\" is no single point, but has each structure converged again in HSE06. At each charge DFT relaxed starting structures about the site. Where a first round of those gave a form of the wanted sort, with an even number of electrons, a learned potential proposed more. The lowest form of that sort was taken, which needn't be the lowest in the cell. Where hops were searched, it then settled, step by step, into any lower minimum that it reaches with its charge kept, either over less than 0.2 eV or, if that minimum is no hop away, by a way no higher than its lowest hop. The film wasn't annealed about it. At −1 it's the ion N³⁻ at the chosen O's site, or within 2.5 Å of it. At 0 that N has one hole, and at +1 it's bonded to a neighbouring O, wherever the two then lie. A lone N with two holes, or one that is bonded to several O, wasn't searched. A single hole counts as trapped if two atoms have at least 0.45 of its spin in r²SCAN, by Hirshfeld's moments. r²SCAN tends to spread a hole, and to distort the film too little about it. It may find none where a hybrid would, and the hybrids' single points may bind one too weakly. That, or a missed form, would make the correlation energy U too low. A formation energy has the Fermi level at the same method's conduction edge, counts N from ½N₂ and O from ½O₂ at rest, and has Kumagai and Oba's correction for a charge's images. A level (q/q′) is the Fermi level at which those charges' lowest forms tie. Unless they say otherwise, levels are counted from the same method's conduction edge in the perfect cell, with its atoms at rest, so a positive one is in the band. The valence edge is that cell's highest filled level, and a level under it means that the holes would rather be in the band. Two charges' forms may lie at different places, and what is calculated from both then includes the energy of that move. The edges are from a 2×2×2 mesh through Γ. Electrons that spread over more than a quarter of the atoms are the band's, and give no value. Atoms' charges and spins, lengths and harmonic wavenumbers are r²SCAN's, the last with all but the defect's own atoms held. A free energy adds the ideal gases, those atoms' modes and an O₂'s spin states, less the chosen O's three modes for each O of the film that those atoms include or replace, and no other change in the film's vibrations or edges. To see whether the glass itself had relaxed, each of r²SCAN's forms was undone and relaxed, which can miss a gain. A form one hop away wasn't, and may include one. It's the end of a hop that was recorded, and others may end lower. In, Ga and Zn count as bonded to O, F or N within 2.65, 2.35 and 2.5 Å, and to Cl within 0.35 more. Two anions are bonded within 2.1 Å, or 2.3 with Cl. A metal's count of O leaves out an added O₂. Its bond to O is broken or made if it passes that length by 0.15 Å on both sides. Coordinates are in Å from the middle of the defect's anions, or from the O that has most of a lone hole, as are a form's distances to the chosen site and to other forms. The film's change leaves out any atom that is added or taken out, with its bonds.", "film's_making": "The film is modelled by 8 cubic, periodic and stoichiometric cells of 168 atoms, with no surface and no hydrogen of their own. A learned potential cooled each from a melt, at 270 K/ps from 1,900 to 700 K, at no pressure. r²SCAN relaxed the cells to zero pressure, though a cube keeps a shear stress of about 1 GPa, and aged them: it put a vacancy (neutral, and +2) or a proton at each O, or a hydride beside each metal atom, relaxed, undid that and relaxed again, and kept any form that was over 0.04 eV lower with no O–O or metal–metal bond. A wider search can still find lower ones. A sputtered or ALD film isn't made so, and its structure may differ.", "known_errors": "At 30 sites of ten such defects in three compositions, r²SCAN's search was repeated with up to twice the starts and other random shakes. Of their 55 forms, 51 kept their energy within 0.05 eV. The other four differed by 0.3 to 0.5 eV (20 to 35% of r²SCAN's mean gap), two each way, so a search can miss a lower form. In cells four times as large, relaxed again in r²SCAN at the lower cutoff and with no new search, 55 formation energies moved by 0.13 eV, and 39 levels by 0.12 (root mean squares; both about 9% of that gap). Those of charged added O, of two holes and of two trapped electrons moved by up to 0.5. At the same structures, 16 r²SCAN levels differed in VASP by 0.04 eV, and 47 formation energies by 0.08 (root mean squares; 3 and 6% of that gap). From each method's conduction edge, 27 two-electron levels of added O, and of N, F or Cl in an O's place, lay on average 0.60 eV higher in r²SCAN than in the RPA with G₀W₀'s edge, and 0.42 higher in HSE06 (20 and 14% of G₀W₀'s gap). DD-PBE0's and HISS's differed from the RPA's by 2 and 4% of it (root mean squares).", "lab_check": "No energy or level of this defect in an amorphous film was compared with a measurement, so those and their trends with composition are unchecked. In crystals, the enthalpies of making Zn₃N₂, GaN and InN from their metals' oxides and N₂, with O₂ given off, were compared with measured ones, at 298 K and with r²SCAN's harmonic modes. HSE06's were 8% too low (0.39 eV for each N; a root mean square), which misses our bar of 0.2 eV, DD-PBE0's 8%, r²SCAN's 6% and HISS's 3%. HSE06's changes between metals were off by 22% of the measured changes, within our bar of 50%. In crystalline ZnO, the (0/−1) level's depth under the conduction edge was compared with a measured optical threshold. HSE06's was 45% too shallow (0.95 eV), which misses our bar of 0.3 eV, r²SCAN's 72%, DD-PBE0's 30% and HISS's 27%, though a threshold can overstate a level's depth. There HSE06 puts most of the neutral form's hole on N, as is observed. The level's change between oxides is unchecked. HSE06's gap of amorphous InGaZnO₄ is 21% under measured ones, and DD-PBE0's and HISS's are 8 to 9% over.", "cell": {"atoms": "In24 Ga24 Zn24 O96", "side_Å": 13.05, "film's_density_g/cm³": 5.75}, "site": "cell 2, site 133 (InGaZn2), an O that was chosen at random, apart from its cell's others", "that_O_in_the_perfect_film": {"its_metals_(and_how_many_O_each_has)": "Ga at 1.87 Å (4 O), Zn at 2.03 Å (4 O), Zn at 2.05 Å (4 O), In at 2.26 Å (6 O)", "Bader_charge_e": -1.31, "electron's_potential_energy_over_the_mean_at_O_eV": -0.53, "atoms_within_3.5_Å_of_it_xyz": "O 0.00 0.00 0.00; Ga -1.18 -0.91 -1.13; Zn 1.06 -1.70 0.33; Zn -0.76 0.98 1.64; In 0.85 1.84 -0.99; O -0.01 2.62 0.81; O -0.69 -2.62 -0.48; O -2.71 0.02 -1.25; O 2.49 -1.62 -0.90; O -0.42 -1.49 -2.75; O 0.58 0.65 3.10; O -0.66 1.76 -2.64; O 2.36 0.95 -2.13; O 2.91 1.67 0.58; Zn 3.38 0.07 -0.40; O 1.65 -2.18 2.10; O -2.59 0.81 2.15; In 1.79 -1.05 -2.79"}, "cell's_gap_eV": {"r²SCAN": 1.41, "HSE06": 2.52, "DD-PBE0": 3.5, "HISS": 3.42, "HSE06, relaxed": 2.54}, "calculated_static_permittivity_in_the_correction": 12.3, "charges": [{"charge": "+1", "starting_structures": "33", "it_is": "N bonded to an O", "bonds": ["O–N at 1.521 Å"], "its_anions": [{"atom": "O", "its_metals_(and_how_many_O_each_has)": "Zn at 2.08 Å (5 O), In at 2.24 Å (6 O)", "Bader_charge_e": -0.84}, {"atom": "N", "its_metals_(and_how_many_O_each_has)": "Ga at 1.91 Å (3 O), Zn at 2.09 Å (3 O), In at 2.23 Å (4 O)", "Bader_charge_e": -0.93}], "from_the_chosen_site_Å": 0.97, "film's_change": {"furthest_move": "Zn by 1.53 Å", "move_over_0.5_Å": "4 Zn, 3 O, 1 In and 1 Ga", "bonds_broken": "2 In–O and 2 Zn–O", "bonds_made": "1 In–O, 1 Ga–O and 5 Zn–O"}, "atoms_within_3.5_Å_xyz": "O 0.59 -0.47 -0.10; N -0.59 0.47 0.10; Ga -1.97 -0.43 -0.87; Zn 2.41 0.52 0.06; In -0.04 2.40 -0.86; In 0.90 -0.54 -2.32; Zn -0.66 -2.32 1.08; Zn -1.35 1.29 1.87; O 1.65 1.44 -1.74; O -1.19 -1.00 -2.50; O -1.88 -2.25 -0.35; O 0.52 -1.87 2.38; O -0.74 3.12 1.11", "its_own_atoms'_wavenumbers_cm⁻¹": [765, 633, 484, 374, 363, 298], "highest_filled_Kohn–Sham_level,_where_it's_over_the_valence_edge_and_lies_at_the_defect,_from_the_conduction_edge_eV": {"HSE06": -2.35, "DD-PBE0": -3.32, "HISS": -3.21, "HSE06, relaxed": -2.23}, "formation_energy_eV": {"r²SCAN": 5.24, "HSE06": 5.52, "DD-PBE0": 6.03, "HISS": 6.47, "HSE06, relaxed": 5.5}, "of_which_the_images'_correction_in_r²SCAN_eV": 0.1, "to_add_for_a_free_energy_eV": {"against": "1 bar of N₂ and 0.2 bar of O₂"}}, {"charge": "0", "starting_structures": "7, of which 1 shared their charge with a band, or had no bond to hold it", "its_anions": [{"atom": "N", "its_metals_(and_how_many_O_each_has)": "Zn at 1.89 Å (2 O), Ga at 1.90 Å (3 O), Zn at 2.07 Å (3 O), In at 2.23 Å (4 O)", "Bader_charge_e": -1.36, "spin": 0.4}], "atoms_with_at_least_0.1_of_the_hole's_spin": [{"atom": "N", "its_metals_(and_how_many_O_each_has)": "Zn at 1.89 Å (2 O), Ga at 1.90 Å (3 O), Zn at 2.07 Å (3 O), In at 2.23 Å (4 O)", "Bader_charge_e": -1.36, "spin": 0.4, "is_the_defect's_own_atom": true}, {"atom": "O", "its_metals_(and_how_many_O_each_has)": "Zn at 1.85 Å (2 O), Zn at 1.99 Å (4 O), In at 2.10 Å (6 O)", "Bader_charge_e": -1.13, "spin": 0.25, "from_the_first_Å": 2.85, "is_the_defect's_own_atom": false}], "from_the_chosen_site_Å": 0.06, "film's_change": {"furthest_move": "Zn by 0.58 Å", "move_over_0.5_Å": "1 Zn", "bonds_broken": "1 Zn–O"}, "atoms_within_3.5_Å_xyz": "N 0.00 0.00 0.00; Zn 1.20 -1.28 0.72; Ga -1.21 -0.98 -1.09; Zn -0.76 0.93 1.69; In 0.71 1.82 -1.08; O 0.00 2.58 0.88; O 2.31 -1.48 -0.74; O -2.70 0.05 -1.27; O -1.08 -2.77 -0.63; O -0.42 -1.48 -2.75; O 0.62 0.61 3.14; O 2.37 0.96 -2.06; O -0.71 1.78 -2.71; In 1.71 -1.08 -2.72; Zn 3.41 0.16 -0.47; O -2.58 0.75 2.18", "formation_energy_eV": {"r²SCAN": 4.62, "HSE06": 4.93, "DD-PBE0": 5.01, "HISS": 5.26, "HSE06, relaxed": 4.89}}, {"charge": "−1", "starting_structures": "25", "it_is": "a nitride ion", "its_anions": [{"atom": "N", "its_metals_(and_how_many_O_each_has)": "Ga at 1.87 Å (3 O), Zn at 1.91 Å (2 O), Zn at 1.98 Å (3 O), In at 2.19 Å (4 O)", "Bader_charge_e": -1.57}], "from_the_chosen_site_Å": 0.07, "film's_change": {"furthest_move": "O by 0.60 Å", "move_over_0.5_Å": "1 O and 1 Zn", "bonds_broken": "1 Zn–O"}, "atoms_within_3.5_Å_xyz": "N 0.00 0.00 0.00; Ga -1.22 -0.90 -1.10; Zn 1.36 -1.26 0.48; Zn -0.78 0.90 1.58; In 0.66 1.81 -1.05; O -0.04 2.68 0.87; O -2.71 0.16 -1.35; O -1.26 -2.72 -0.75; O -0.44 -1.42 -2.78; O 2.62 -1.60 -0.91; O 0.59 0.69 3.11; O 2.32 0.98 -2.08; In 1.71 -1.05 -2.75; O -0.73 1.88 -2.74; O 1.68 -2.12 2.14; Zn 3.43 0.22 -0.54; O -2.62 0.85 2.16", "its_own_atoms'_wavenumbers_cm⁻¹": [658, 606, 464], "highest_filled_Kohn–Sham_level,_where_it's_over_the_valence_edge_and_lies_at_the_defect,_from_the_conduction_edge_eV": {"HISS": -3.07, "HSE06, relaxed": -2.22}, "formation_energy_eV": {"r²SCAN": 3.46, "HSE06": 3.31, "DD-PBE0": 2.94, "HISS": 3.23, "HSE06, relaxed": 3.27}, "of_which_the_images'_correction_in_r²SCAN_eV": 0.11, "to_add_for_a_free_energy_eV": {"against": "1 bar of N₂ and 0.2 bar of O₂", "100 °C": -0.05}}], "between_the_charges'_forms_in_r²SCAN_Å": {"+1 and 0": 1.0, "+1 and −1": 0.9, "0 and −1": 0.1}, "levels_from_the_conduction_edge_eV": {"(+1/−1)": {"r²SCAN": -0.89, "HSE06": -1.1, "DD-PBE0": -1.54, "HISS": -1.62, "HSE06, relaxed": -1.12}, "(+1/0)": {"r²SCAN": -0.62, "HSE06": -0.58, "DD-PBE0": -1.02, "HISS": -1.21, "HSE06, relaxed": -0.62}, "(0/−1)": {"r²SCAN": -1.17, "HSE06": -1.62, "DD-PBE0": -2.06, "HISS": -2.04, "HSE06, relaxed": -1.62}}, "those_levels_over_the_valence_edge_eV": {"(+1/−1)": {"r²SCAN": 0.52, "HSE06": 1.42, "DD-PBE0": 1.96, "HISS": 1.8, "HSE06, relaxed": 1.43}, "(+1/0)": {"r²SCAN": 0.79, "HSE06": 1.94, "DD-PBE0": 2.48, "HISS": 2.21, "HSE06, relaxed": 1.93}, "(0/−1)": {"r²SCAN": 0.24, "HSE06": 0.9, "DD-PBE0": 1.44, "HISS": 1.38, "HSE06, relaxed": 0.93}}, "correlation_energy_U,_the_second_electron's_level_less_the_first's_eV": {"r²SCAN": -0.55, "HSE06": -1.04, "DD-PBE0": -1.04, "HISS": -0.83, "HSE06, relaxed": -1.0}, "stablest_of_these_charges_at_the_conduction_edge,_before_any_hop": {"r²SCAN": "−1", "HSE06": "−1", "DD-PBE0": "−1", "HISS": "−1", "HSE06, relaxed": "−1"}, "those_methods_agree_on_it": true, "formation_energy_of_this_site's_bare_vacancy,_before_any_settling_elsewhere,_by_charge_eV": {"+2": {"r²SCAN": 2.94, "HSE06": 3.25, "DD-PBE0": 4.15, "HISS": 4.42, "HSE06, relaxed": 3.28}, "0": {"r²SCAN": 3.97, "HSE06": 3.74, "DD-PBE0": 3.8, "HISS": 4.16, "HSE06, relaxed": 3.74}}, "energy_of_filling_it_from_½N₂,_with_electrons_at_the_conduction_edge_eV": {"from charge 0 to −1": {"r²SCAN": -0.51, "HSE06": -0.43, "DD-PBE0": -0.86, "HISS": -0.93, "HSE06, relaxed": -0.47}, "from charge +2 to −1": {"r²SCAN": 0.52, "HSE06": 0.06, "DD-PBE0": -1.2, "HISS": -1.19, "HSE06, relaxed": -0.01}}, "note_on_the_runs": "A run of rough relaxations has up to four, with the time of all and the steps of the longest.", "run_times": ["rough r²SCAN relaxations of a search, in our DFT code, 32 runs (168 atoms): 105 to 2,643 s each on 4 vCPUs (AMD EPYC, Intel Xeon).", "relaxations with a learned potential, and not DFT, 2 runs (168 atoms): 6 to 7 s each on one shared H100.", "r²SCAN relaxation and single point, in our DFT code, 7 runs (168 atoms): 167 to 825 s each on 8 vCPUs (AMD EPYC, Intel Xeon).", "single points in HSE06, DD-PBE0, HISS, with the search for lower states, in our DFT code, 3 runs (168 atoms): 43 to 131 s each on one H100.", "HSE06 relaxation and single point, in our DFT code, 3 runs (168 atoms): 28 to 69 s each on one H100.", "r²SCAN force constants by finite differences, in our DFT code, 3 runs (168 atoms): 232 to 1,320 s each on 8 vCPUs (AMD EPYC, Intel Xeon).", "the molecule N₂ in each method, with its modes, in our DFT code (2 atoms): 132 s on 8 vCPUs (AMD EPYC).", "the molecule O₂ in each method, in our DFT code (2 atoms): 69 s on one H200.", "rough r²SCAN relaxations of a search, in our DFT code (168 atoms): 31 s on 8 vCPUs (AMD EPYC).", "single points in HSE06, DD-PBE0, HISS, with the search for lower states, in our DFT code (168 atoms): 40 s on one H200.", "HSE06 relaxation and single point, in our DFT code (168 atoms): 22 s on one H200.", "single points in r²SCAN, HSE06, DD-PBE0, HISS, with the search for lower states, in our DFT code (168 atoms): 123 s on one H200.", "single points in HSE06, with the search for lower states, in our DFT code (168 atoms): 35 s on one H200."]}